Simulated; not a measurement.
{"film": "amorphous InGaZnO₄ of low density (5.53 g/cm³)", "defect": "an added water molecule", "series": "Water molecules in amorphous InGaZnO₄ of low density (5.53 g/cm³), from site to site", "method": "Plane-wave PAW DFT in our DFT code, at the one k-point (¼, ¼, ¼) and at the film's own fixed lattice. r²SCAN found the structures, with the middle of a smooth cutoff at 330 eV in the searches and then at 540 eV. HSE06, DD-PBE0 and HISS are single points at those structures, at 510 eV. DD-PBE0 has 1/ε∞ = 0.292 of exact exchange, by the film's calculated ε∞, and HISS is a double range-separated hybrid. An even number of electrons was relaxed without spin, and then tested for a lower magnetic state in r²SCAN, but not in the hybrids. \"HSE06, relaxed\" is no single point, but has each structure converged again in HSE06. At each charge DFT relaxed starting structures about the site. Where a first round of those gave a form of the wanted sort, with an even number of electrons, a learned potential proposed more. The lowest form of that sort was taken, which needn't be the lowest in the cell. Where hops were searched, it then settled, step by step, into any lower minimum that it reaches with its charge kept, either over less than 0.2 eV or, if that minimum is no hop away, by a way no higher than its lowest hop. The film wasn't annealed about it. Only the neutral molecule was searched, whole or split into two hydroxyls. For those, each H in turn was also tried on every O within 6 Å of the chosen one, so they needn't be neighbours. The first starts lay within about 3.5 Å of the chosen O, and were followed wherever they relaxed to. No dispersion correction was added, which would lower a molecule's energy in the film. Its turning and rattling are treated as harmonic vibrations, which is crude in a wide void. A formation energy counts from the free molecule at rest. The edges are from a 2×2×2 mesh through Γ. Electrons that spread over more than a quarter of the atoms are the band's, and give no value. Atoms' charges and spins, lengths and harmonic wavenumbers are r²SCAN's, the last with all but the defect's own atoms held. A free energy adds the ideal gases, those atoms' modes and an O₂'s spin states, less the chosen O's three modes for each O of the film that those atoms include or replace, and no other change in the film's vibrations or edges. To see whether the glass itself had relaxed, each of r²SCAN's forms was undone and relaxed, which can miss a gain. A form one hop away wasn't, and may include one. It's the end of a hop that was recorded, and others may end lower. In, Ga and Zn count as bonded to O, F or N within 2.65, 2.35 and 2.5 Å, and to Cl within 0.35 more. Two anions are bonded within 2.1 Å, or 2.3 with Cl. A metal's count of O leaves out an added O₂. Its bond to O is broken or made if it passes that length by 0.15 Å on both sides. Coordinates are in Å from the middle of the defect's anions, or from the O that has most of a lone hole, as are a form's distances to the chosen site and to other forms. The film's change leaves out any atom that is added or taken out, with its bonds.", "film's_making": "The film is modelled by 8 cubic, periodic and stoichiometric cells of 168 atoms, with no surface and no hydrogen of their own. A learned potential cooled each from a melt, at 10 K/ps from 1,900 to 700 K, in a swollen box that it then released, which left it less dense, with wider voids. r²SCAN relaxed the cells to zero pressure, though a cube keeps a shear stress of about 1 GPa, and aged them: it put a vacancy (neutral, and +2) or a proton at each O, or a hydride beside each metal atom, relaxed, undid that and relaxed again, and kept any form that was over 0.04 eV lower with no O–O or metal–metal bond. A wider search can still find lower ones. A sputtered or ALD film isn't made so, and its structure may differ.", "known_errors": "At 30 sites of ten such defects in three compositions, r²SCAN's search was repeated with up to twice the starts and other random shakes. Of their 55 forms, 51 kept their energy within 0.05 eV. The other four differed by 0.3 to 0.5 eV (20 to 35% of r²SCAN's mean gap), two each way, so a search can miss a lower form. In cells four times as large, relaxed again in r²SCAN at the lower cutoff and with no new search, 55 formation energies moved by 0.13 eV, and 39 levels by 0.12 (root mean squares; both about 9% of that gap). Those of charged added O, of two holes and of two trapped electrons moved by up to 0.5. At the same structures, 16 r²SCAN levels differed in VASP by 0.04 eV, and 47 formation energies by 0.08 (root mean squares; 3 and 6% of that gap).", "lab_check": "No energy or level of this defect in an amorphous film was compared with a measurement, so those and their trends with composition are unchecked. In crystals, the enthalpies of making Zn(OH)₂, GaOOH and In(OH)₃ from their metals' oxides and water vapour were compared with measured ones, at 298 K and with r²SCAN's harmonic modes. HSE06's were 20% off (0.14 eV for each H₂O; a root mean square), within our bar of 0.2 eV, DD-PBE0's 19%, HISS's 18% and r²SCAN's 6%. HSE06's changes between metals were off by 97% of the measured changes (0.2 eV), which misses our bar of 50%, mostly as it binds GaOOH's water too weakly. The other hybrids' were about as far off, and r²SCAN's by 25%.", "cell": {"atoms": "In24 Ga24 Zn24 O96", "side_Å": 13.13, "film's_density_g/cm³": 5.53}, "site": "cell 3, site 116, an O that was chosen beside its cell's widest void", "cell's_gap_eV": {"r²SCAN": 1.5, "HSE06": 2.61, "DD-PBE0": 3.72, "HISS": 3.56, "HSE06, relaxed": 2.78}, "charges": [{"charge": "0", "starting_structures": "168", "it_is": "two hydroxyls", "its_anions": [{"atom": "O", "its_metals_(and_how_many_O_each_has)": "Ga at 1.87 Å (4 O), Zn at 1.94 Å (5 O)", "Bader_charge_e": -1.31}, {"atom": "O", "its_metals_(and_how_many_O_each_has)": "Zn at 2.02 Å (5 O), Zn at 2.02 Å (4 O), In at 2.42 Å (5 O)", "Bader_charge_e": -1.29}], "hydrogen": [{"nearest_O_Å": 0.993, "next_O_Å": 1.7, "between_those_O_Å": 2.64, "nearest_O's_metals": "Zn at 2.02 Å (5 O), Zn at 2.02 Å (4 O), In at 2.42 Å (5 O)", "other_H_Å": 6.392, "Bader_charge_e": 0.62}, {"nearest_O_Å": 1.007, "next_O_Å": 1.57, "between_those_O_Å": 2.57, "nearest_O's_metals": "Ga at 1.87 Å (4 O), Zn at 1.94 Å (5 O)", "other_H_Å": 6.392, "Bader_charge_e": 0.63}], "from_the_chosen_site_Å": 4.91, "film's_change": {"furthest_move": "O by 1.07 Å", "move_over_0.5_Å": "5 O and 3 Zn", "bonds_broken": "1 In–O and 2 Zn–O", "bonds_made": "1 Ga–O and 2 Zn–O"}, "its_own_atoms'_wavenumbers_cm⁻¹": [3178, 2873, 1272, 1082, 938, 924, 599, 387, 377, 370, 295, 197], "formation_energy_eV": {"r²SCAN": -1.51, "HSE06": -1.09, "DD-PBE0": -1.07, "HISS": -0.97, "HSE06, relaxed": -1.06}, "to_add_for_a_free_energy_eV": {"against": "0.01 bar of H₂O"}, "lowest_form_of_the_other_sort": {"it_is": "a whole molecule", "its_anions": [{"atom": "O", "its_metals_(and_how_many_O_each_has)": "Zn at 2.01 Å (4 O)", "Bader_charge_e": -1.29}], "hydrogen": [{"nearest_O_Å": 1.012, "next_O_Å": 1.61, "between_those_O_Å": 2.62, "nearest_O's_metals": "Zn at 2.01 Å (4 O)", "other_H_Å": 1.625, "Bader_charge_e": 0.65}, {"nearest_O_Å": 0.983, "next_O_Å": 1.75, "between_those_O_Å": 2.69, "nearest_O's_metals": "Zn at 2.01 Å (4 O)", "other_H_Å": 1.625, "Bader_charge_e": 0.62}], "from_the_chosen_site_Å": 2.4, "film's_change": {"furthest_move": "Zn by 1.67 Å", "move_over_0.5_Å": "5 Zn and 3 O", "bonds_broken": "3 Zn–O", "bonds_made": "5 Zn–O"}, "atoms_within_3.5_Å_xyz": "O 0.00 0.00 0.00; H -0.68 0.10 0.70; H 0.80 -0.48 0.39; Zn -0.16 1.61 -1.18; O 2.14 -1.22 0.91; O -1.90 0.89 1.68; O 0.64 0.93 -2.80; O -2.12 2.03 -1.10; O 0.59 -0.27 3.13; O 0.73 3.23 -0.62; Zn 3.40 -0.01 0.01; In -0.46 1.55 3.04", "its_own_atoms'_wavenumbers_cm⁻¹": [3350, 2791, 1634, 958, 839, 759, 390, 226, 132], "formation_energy_eV": {"r²SCAN": -1.32, "HSE06": -1.08, "DD-PBE0": -1.06, "HISS": -0.98, "HSE06, relaxed": -1.05}, "to_add_for_a_free_energy_eV": {"against": "0.01 bar of H₂O"}}}], "two_hydroxyls_over_the_whole_molecule_eV": {"r²SCAN": -0.19, "HSE06": -0.01, "DD-PBE0": -0.01, "HISS": 0.01, "HSE06, relaxed": 0.0}, "notes": ["HSE06's relaxation of the perfect film moved an atom by 0.6 Å, so its formation energies may include a change of the film's own."], "note_on_the_runs": "A run of rough relaxations has up to four, with the time of all and the steps of the longest.", "run_times": ["rough r²SCAN relaxations of a search, in our DFT code, 46 runs (168 to 171 atoms): 208 to 2,940 s each on 4 vCPUs (AMD EPYC, Intel Xeon).", "relaxations with a learned potential, and not DFT (171 atoms): 7 s on one shared H100.", "r²SCAN relaxation and single point, in our DFT code, 5 runs (168 to 171 atoms): 216 to 634 s each on 8 vCPUs (AMD EPYC, Intel Xeon).", "single points in HSE06, DD-PBE0, HISS, with the search for lower states, in our DFT code, 2 runs (171 atoms): 44 to 54 s each on one H100.", "HSE06 relaxation and single point, in our DFT code, 2 runs (171 atoms): 24 to 36 s each on one H100.", "r²SCAN force constants by finite differences, in our DFT code, 3 runs (168 to 171 atoms): 316 to 1,401 s each on 8 vCPUs (AMD EPYC, Intel Xeon).", "the molecule H₂O in each method, with its modes, in our DFT code (3 atoms): 163 s on 8 vCPUs (AMD EPYC).", "rough r²SCAN relaxations of a search, in our DFT code (168 atoms): 63 s on 8 vCPUs (AMD EPYC).", "single points in HSE06, DD-PBE0, HISS, with the search for lower states, in our DFT code (168 atoms): 55 s on one H200.", "HSE06 relaxation and single point, in our DFT code (168 atoms): 26 s on one H200.", "single points in r²SCAN, HSE06, DD-PBE0, HISS, with the search for lower states, in our DFT code (168 atoms): 135 s on one H200.", "single points in HSE06, with the search for lower states, in our DFT code (168 atoms): 38 s on one H200."]}